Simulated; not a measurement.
{"formula": "AuCrSe4", "space_group": "P2/m", "property": "band gap", "method": {"name": "HSE06, without phonons or spin–orbit coupling, but for the values that name the coupling", "program": "dft", "known_error": "In our tests on 44 magnetic insulators of 3d metals, HSE06 missed the measured gap, mostly an edge of absorption, by 0.7 eV on average, and was usually too wide."}, "notes": ["Whether the gap is direct is judged in the zone of the magnetic cell, which is twice as large as the crystal's primitive cell and folds its bands.", "HSE06 can open a false gap in a magnetic chalcogenide, pnictide or intermetallic compound of V, Cr, Fe, Co or Ni that is really a metal, or make a real gap far too wide: in one of our tests three times the measured one.", "That is with the moments along c, and is only an estimate, since a magnet's band edges may be other states in the two methods.", "The remaining notes are on the crystal's structure and ground state.", "r²SCAN can choose the wrong magnetic order, or give one to a crystal that really has none."], "caution": "The crystal's structure or ground state is in some doubt; see the notes after the results.", "values": {"band_gap_eV": 0.61, "gap_type": "indirect", "least_direct_gap_eV": 1.38, "band_gap_with_spin_orbit_eV": 0.6}, "structure": {"cell": {"a": 5.088, "b": 3.716, "c": 7.206, "beta": 91.69}, "sites": [["Au", "1a", 0, 0, 0], ["Cr", "1f", 0, 0.5, 0.5], ["Se", "2m", 0.3089, 0, 0.3961], ["Se", "2n", 0.2089, 0.5, 0.8244]], "relaxed_in": "r²SCAN", "starting_structure": "a calculated one, made by putting other elements into a structure from the Materials Project or the Crystallography Open Database and relaxing it with the learned potential PET-OMat"}, "ground_state": {"method": "r²SCAN", "program": "dft", "energy_above_hull_meV_per_atom": 0, "band_gap_eV": 0.19, "band_gap_with_spin_orbit_eV": 0.18, "magnetic_order": "antiferromagnetic"}, "notes_on_the_results": {"notes": ["The gap with spin–orbit coupling is HSE06's, less the 0.01 eV that the coupling takes from the gap in r²SCAN on this structure.", "The remaining notes are on the crystal's structure and ground state.", "Calculated moments can open a gap as narrow as this crystal's in one that is really a metal, as r²SCAN's do in TaSe₂, though a real gap may also be wider."]}, "run_times": {"this_property": ["HSE06 single point with band energies (12 atoms, 30 k-points, bands at 8 k-points, spin-polarised): 77 s on 16 vCPUs (AMD EPYC).", "PBEsol+U single point, 6 runs (12 atoms, 12 k-points, spin-polarised): 11 to 15 s each on 4 vCPUs (AMD EPYC), summing to 74 s.", "PBEsol+U search for the lowest filling of the orbitals (12 atoms, 12 k-points, spin-polarised, light settings): 6 s on 4 vCPUs (AMD EPYC).", "HSE06 single point with band energies (12 atoms, 30 k-points, bands at 8 k-points, spin-polarised): 5.1 min on 16 vCPUs (AMD EPYC).", "Together these used 1.8 vCPU-hours."]}}